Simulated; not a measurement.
{"material": "amorphous SiO₂/largely crystalline HfO₂ with an oxide layer of Mg, at 10.9×10¹⁴ cations/cm²", "family": "thinner and thicker dipole layers between amorphous silica and largely crystalline hafnia", "design": {"dopant": "Mg", "codopant": null, "share": 50, "cations": 12}, "added_cations_1e14_per_cm2": {"Mg": 10.88}, "method": "Learned potentials made this structure. NEP89 quenched the two films, and PET-MAD relaxed them, and then, with every mass set to 25 u, melted the middle of the stack at 5000 K, held it at 3200 K for 4.5 ps, cooled it to 1400 K in 9 ps and then to 100 K, and relaxed it. r²SCAN at 500 eV (PAW, Γ point, dipole correction) then relaxed it for up to 12 steps, towards 0.12 eV/Å. Atoms tagged 0 stayed where the potentials put them, and those tagged 2 moved as one body. The undoped stacks' and crystalline oxides' values were calculated beforehand in the DFT code, with the same PAW files. A threshold shift is the vacuum step of a blank, which is the same stack with a layer of HfO₂, less this stack's. The blank's layer has as many cations as this one. What HSE06 adds to the blank is taken from a blank with eight. No cell was tested for whether bonds still join the silica to the hafnia.", "check_against_measurements": "At this dose the method failed its check. With La, Al and Y, mean shifts from the blank were 0.37 V off, where predicting no shift gives 0.29, though the three came out in the measured order. From the stack with no layer, which wasn't the check's zero, they were 0.20 V off. The measured values were interpolated or scaled from other doses, and the other elements and quantities are unchecked at this one. Measured with Mg alone, in other stacks: −0.2 V (Ritzenthaler et al., ICICDT 2015) and −0.5 V (Sato et al., VLSI Symposium 2008), both at unknown doses.", "limits": "There is no silicon channel, gate metal or fixed charge, and the layer was put at the interface by hand. The potentials have no explicit long-range electrostatics. PET-MAD's energies favour large dipoles more than r²SCAN's do, so it probably exaggerates differences between layers. The slab's free faces can set its gap. The melt's height is fixed by an assumed volume for each oxide, which the added thickness mostly repeats.", "note": "This is one small glass. Its step scatters from glass to glass by 0.6 to 1.2 V, depending on the layer, so only the mean of many is a prediction. A state's shares are as the DFT code divides it among the atoms, and another division would give other shares.", "zero_of_the_shifts": "The blank only adds HfO₂ to HfO₂, which should shift nothing, yet its vacuum step lies 0.41 ± 0.05 V from that of the stack with no layer, for an unknown cause. So the zero of these shifts is unsure by about that much, and those from the blank were mostly more negative than the measured ones.", "threshold_shift_of_all_cells_V": {"mean": -0.498, "standard_error": 0.091, "cells": 128, "mean_from_the_stack_with_no_layer": -0.088}, "r2SCAN": {"vacuum_step_hafnia_less_silica_eV": -0.83, "slab_gap_eV": 4.217, "highest_filled_state_shares": {"Si": 0.0, "O": 0.94, "Hf": 0.05, "Mg": 0.0}, "lowest_empty_state_shares": {"Si": 0.1, "O": 0.61, "Hf": 0.1, "Mg": 0.18}, "threshold_shift_V": -0.754, "largest_force_left_eV_per_angstrom": 0.305, "dopants": {"Mg": {"effective_coordination_number": 4.22, "oxygen_bond_angstrom": 2.022, "share_of_its_oxygens_on_Si": 0.52, "share_of_its_oxygens_on_Hf": 0.52}}, "Si_O_Si_bridges": 40, "oxygens_on_one_Si": 16, "O_O_bonds": 0}, "structure_from_the_learned_potentials": {"cell_angstrom": [10.5, 10.5, 29.0], "elements": "Si Si O O O O O Si O O Si O O O Si O O O Si O O Si Si O O O O Si O O O O Si O Si O Si O Si O O O O O Si O Si Si Si O O Si Si O O O O O O Si O O O O O Si O Si Si O Si O O O O Hf O Hf Hf Hf O O O O O O Hf Hf Hf O O O Hf Hf Hf O O O O O Hf O O O O Hf Hf O O Hf O Hf O O O Hf Hf O O O Hf Hf O O Hf O Hf Hf O Hf O Hf O O O O O O O O O O O O Mg O O Mg O Mg O Mg O O Mg O Mg Mg O Mg O O Mg Mg O O Mg Mg", "tags": "000111010100000011001001000110110001111011011111100000000101101100010110222122122112112112122112112122221111222212121212121111222122111111112222111111111111111111111111", "positions_angstrom": [[7.484, 8.54, 6.412], [7.099, 0.85, 6.401], [1.597, 6.34, 6.07], [5.135, 10.43, 11.974], [8.174, 2.815, 14.016], [6.084, 2.482, 11.361], [4.735, 9.194, 9.079], [0.248, 8.362, 16.132], [6.748, 2.186, 5.535], [0.186, 0.942, 11.342], [2.865, 2.581, 6.537], [6.34, 3.605, 7.645], [8.898, 7.745, 6.459], [1.711, 3.65, 6.101], [1.023, 4.974, 6.712], [5.766, 0.5, 7.301], [1.802, 7.218, 13.406], [9.626, 3.231, 11.474], [5.43, 6.338, 6.176], [4.28, 2.982, 5.897], [4.528, 7.984, 12.582], [6.027, 9.98, 8.551], [9.657, 0.68, 8.231], [10.046, 5.436, 10.478], [5.428, 6.012, 7.791], [2.886, 7.628, 8.027], [1.308, 4.886, 8.314], [3.864, 9.299, 11.985], [1.798, 6.65, 10.302], [9.919, 5.189, 6.52], [6.445, 0.449, 9.778], [0.049, 5.201, 13.194], [6.574, 5.019, 8.428], [10.076, 2.051, 9.026], [5.82, 3.424, 6.104], [1.674, 2.902, 10.421], [5.386, 1.076, 10.83], [4.43, 9.362, 19.531], [0.841, 6.242, 14.212], [6.456, 7.503, 5.746], [3.902, 1.387, 10.28], [7.244, 0.509, 14.817], [7.07, 8.876, 7.961], [2.68, 9.77, 12.978], [9.556, 4.899, 11.906], [6.52, 4.759, 10.009], [8.577, 1.478, 14.891], [5.45, 4.094, 11.059], [9.574, 10.216, 11.13], [3.097, 2.569, 8.137], [2.08, 8.963, 5.941], [1.762, 10.338, 6.771], [2.645, 7.499, 6.422], [8.332, 1.097, 7.421], [2.472, 10.2, 8.215], [7.482, 9.965, 5.601], [10.321, 6.966, 8.471], [2.9, 9.032, 10.592], [4.007, 6.961, 5.733], [0.707, 5.975, 9.429], [5.294, 4.837, 12.404], [2.395, 1.121, 6.017], [9.417, 10.12, 9.478], [4.089, 3.92, 10.192], [0.201, 0.15, 7.101], [9.241, 6.435, 7.349], [7.943, 5.784, 8.041], [0.175, 2.335, 10.519], [3.154, 8.936, 8.949], [10.347, 9.031, 11.898], [3.133, 2.725, 9.724], [5.884, 4.93, 5.448], [5.682, 4.073, 21.535], [5.684, 7.574, 21.529], [8.209, 0.58, 21.729], [0.463, 7.561, 19.441], [8.206, 7.578, 21.726], [4.425, 0.573, 23.112], [5.404, 0.726, 19.346], [9.675, 4.076, 23.124], [2.955, 7.57, 21.72], [1.611, 2.354, 16.058], [1.546, 5.901, 19.957], [0.435, 0.586, 21.531], [6.783, 7.422, 17.601], [3.885, 7.546, 17.853], [4.427, 4.071, 23.118], [5.81, 7.49, 15.725], [2.978, 9.364, 18.111], [5.715, 2.325, 23.492], [6.857, 7.948, 14.082], [0.431, 4.074, 21.541], [9.675, 7.577, 23.113], [8.148, 5.416, 17.867], [0.445, 4.214, 19.411], [3.276, 2.319, 23.547], [1.386, 0.227, 17.777], [9.096, 0.859, 18.765], [0.467, 9.328, 23.475], [4.247, 2.462, 19.135], [1.844, 9.324, 22.008], [0.433, 7.572, 21.531], [2.959, 0.576, 21.722], [3.276, 9.321, 23.533], [1.493, 4.441, 17.762], [0.377, 0.479, 19.454], [5.458, 4.109, 19.392], [6.661, 3.97, 17.688], [8.526, 5.832, 23.546], [9.679, 0.577, 23.116], [5.686, 0.584, 21.533], [1.84, 2.324, 22.021], [8.117, 5.25, 12.5], [5.715, 9.324, 23.48], [9.092, 4.944, 16.194], [7.091, 5.826, 22.018], [3.258, 2.425, 17.136], [8.207, 4.077, 21.738], [9.162, 3.794, 18.694], [3.277, 5.826, 23.544], [5.46, 7.44, 19.362], [7.094, 9.328, 22.016], [1.22, 2.346, 19.818], [3.931, 6.686, 15.419], [8.186, 9.617, 18.32], [6.751, 2.301, 19.881], [4.424, 7.571, 23.108], [1.839, 5.821, 22.02], [8.528, 9.327, 23.544], [2.839, 5.934, 16.949], [0.466, 5.828, 23.492], [7.091, 2.327, 22.023], [4.027, 0.493, 17.611], [6.691, 0.491, 17.763], [6.927, 9.236, 19.848], [1.77, 9.274, 19.834], [4.404, 5.764, 19.567], [6.934, 5.789, 19.786], [9.647, 6.272, 18.873], [9.713, 9.128, 19.578], [8.528, 2.326, 23.552], [5.715, 5.825, 23.484], [0.467, 2.323, 23.495], [2.956, 4.072, 21.735], [8.165, 4.776, 14.481], [8.204, 0.189, 11.903], [10.307, 7.211, 15.07], [0.429, 0.802, 16.104], [9.915, 0.732, 14.309], [7.976, 2.311, 18.091], [1.263, 7.764, 17.396], [5.557, 4.028, 15.941], [9.43, 9.015, 16.8], [1.544, 5.356, 15.372], [7.988, 2.217, 12.19], [6.421, 5.537, 15.07], [7.016, 9.726, 13.342], [0.771, 10.1, 13.46], [4.052, 4.392, 17.175], [1.466, 7.917, 11.625], [9.089, 1.944, 16.365], [4.737, 2.263, 15.839], [6.18, 6.386, 13.032], [0.33, 3.89, 16.208], [1.192, 9.437, 15.358], [4.791, 9.212, 15.522], [3.286, 8.279, 14.317], [5.558, 0.474, 16.011]]}, "structure_after_r2SCAN": {"cell_angstrom": [10.5, 10.5, 29.0], "elements": "Si Si O O O O O Si O O Si O O O Si O O O Si O O Si Si O O O O Si O O O O Si O Si O Si O Si O O O O O Si O Si Si Si O O Si Si O O O O O O Si O O O O O Si O Si Si O Si O O O O Hf O Hf Hf Hf O O O O O O Hf Hf Hf O O O Hf Hf Hf O O O O O Hf O O O O Hf Hf O O Hf O Hf O O O Hf Hf O O O Hf Hf O O Hf O Hf Hf O Hf O Hf O O O O O O O O O O O O Mg O O Mg O Mg O Mg O O Mg O Mg Mg O Mg O O Mg Mg O O Mg Mg", "tags": "000111010100000011001001000110110001111011011111100000000101101100010110222122122112112112122112112122221111222212121212121111222122111111112222111111111111111111111111", "positions_angstrom": [[7.484, 8.54, 6.412], [7.099, 0.85, 6.401], [1.597, 6.34, 6.07], [5.115, 10.368, 11.914], [8.218, 2.682, 13.99], [6.078, 2.438, 11.351], [4.735, 9.194, 9.079], [0.408, 8.051, 15.963], [6.748, 2.186, 5.535], [0.255, 0.849, 11.287], [2.865, 2.581, 6.537], [6.34, 3.605, 7.645], [8.898, 7.745, 6.459], [1.711, 3.65, 6.101], [1.023, 4.974, 6.712], [5.766, 0.5, 7.301], [1.894, 6.983, 13.303], [9.621, 3.109, 11.431], [5.43, 6.338, 6.176], [4.28, 2.982, 5.897], [4.539, 7.88, 12.469], [6.027, 9.98, 8.551], [9.657, 0.68, 8.231], [10.017, 5.326, 10.395], [5.428, 6.012, 7.791], [2.886, 7.628, 8.027], [1.308, 4.886, 8.314], [3.892, 9.228, 11.936], [1.791, 6.585, 10.289], [9.919, 5.189, 6.52], [6.458, 0.443, 9.772], [0.167, 4.967, 13.037], [6.574, 5.019, 8.428], [10.076, 2.051, 9.026], [5.82, 3.424, 6.104], [1.691, 2.87, 10.427], [5.37, 1.038, 10.817], [4.704, 9.06, 19.221], [0.96, 5.953, 14.075], [6.456, 7.503, 5.746], [3.9, 1.358, 10.249], [7.333, 0.379, 14.816], [7.07, 8.876, 7.961], [2.721, 9.655, 12.949], [9.579, 4.77, 11.834], [6.519, 4.741, 10.006], [8.67, 1.348, 14.841], [5.466, 4.054, 11.06], [9.621, 10.143, 11.086], [3.097, 2.569, 8.137], [2.08, 8.963, 5.941], [1.762, 10.338, 6.771], [2.645, 7.499, 6.422], [8.332, 1.097, 7.421], [2.472, 10.2, 8.215], [7.482, 9.965, 5.601], [10.321, 6.966, 8.471], [2.89, 8.987, 10.573], [4.007, 6.961, 5.733], [0.687, 5.942, 9.419], [5.29, 4.76, 12.421], [2.395, 1.121, 6.017], [9.43, 10.087, 9.443], [4.106, 3.896, 10.192], [0.201, 0.15, 7.101], [9.241, 6.435, 7.349], [7.943, 5.784, 8.041], [0.208, 2.267, 10.508], [3.154, 8.936, 8.949], [10.378, 8.939, 11.841], [3.145, 2.71, 9.722], [5.884, 4.93, 5.448], [5.98, 3.732, 21.371], [5.982, 7.233, 21.364], [8.507, 0.239, 21.565], [0.799, 7.24, 19.294], [8.504, 7.237, 21.562], [4.723, 0.232, 22.948], [5.583, 0.494, 19.236], [9.973, 3.735, 22.96], [3.253, 7.23, 21.555], [1.746, 1.984, 15.943], [1.878, 5.55, 19.771], [0.733, 0.246, 21.367], [7.006, 7.394, 17.522], [4.208, 7.126, 17.648], [4.725, 3.731, 22.954], [5.784, 7.255, 15.837], [3.35, 9.09, 17.701], [6.013, 1.985, 23.328], [6.671, 7.94, 14.189], [0.729, 3.733, 21.377], [9.973, 7.236, 22.949], [8.465, 4.997, 17.828], [0.738, 3.877, 19.257], [3.574, 1.978, 23.383], [1.597, -0.238, 17.571], [9.375, 0.468, 18.547], [0.765, 8.987, 23.311], [4.466, 2.27, 19.091], [2.142, 8.983, 21.844], [0.731, 7.232, 21.366], [3.257, 0.236, 21.558], [3.574, 8.981, 23.369], [1.758, 4.014, 17.561], [0.648, 0.073, 19.273], [5.705, 3.847, 19.273], [6.901, 3.638, 17.558], [8.824, 5.491, 23.382], [9.977, 0.237, 22.952], [5.984, 0.243, 21.369], [2.137, 1.983, 21.857], [8.171, 5.133, 12.464], [6.013, 8.984, 23.316], [9.26, 4.673, 16.058], [7.389, 5.485, 21.854], [3.35, 2.273, 17.068], [8.505, 3.736, 21.574], [9.432, 3.402, 18.582], [3.575, 5.486, 23.38], [5.719, 7.181, 19.252], [7.392, 8.987, 21.852], [1.495, 1.977, 19.592], [3.959, 6.49, 15.192], [8.358, 9.239, 18.169], [7.01, 1.978, 19.733], [4.722, 7.23, 22.944], [2.137, 5.48, 21.856], [8.826, 8.986, 23.38], [2.966, 5.649, 16.736], [0.764, 5.488, 23.328], [7.389, 1.987, 21.859], [4.162, 0.404, 17.601], [6.864, 0.185, 17.661], [7.188, 8.903, 19.756], [2.04, 8.918, 19.674], [4.711, 5.499, 19.557], [7.254, 5.488, 19.596], [10.039, 5.848, 18.712], [9.948, 8.711, 19.35], [8.825, 1.985, 23.388], [6.013, 5.484, 23.32], [0.765, 1.982, 23.331], [3.254, 3.732, 21.571], [8.213, 4.704, 14.414], [8.258, 0.102, 11.872], [10.406, 6.897, 14.93], [0.508, 0.47, 16.048], [9.948, 0.529, 14.22], [8.191, 1.937, 18.016], [1.482, 7.41, 17.148], [5.756, 3.762, 15.888], [9.621, 8.761, 16.604], [1.661, 5.019, 15.195], [7.973, 2.132, 12.161], [6.479, 5.426, 15.119], [7.344, 9.563, 13.4], [0.838, 10.015, 13.363], [4.263, 4.212, 17.081], [1.507, 7.822, 11.619], [9.28, 1.788, 16.271], [4.811, 2.074, 15.736], [5.834, 6.442, 13.086], [0.439, 3.52, 16.045], [1.318, 9.121, 15.141], [4.552, 9.026, 15.816], [3.198, 8.167, 14.301], [5.632, 0.312, 15.99]]}, "run_times": ["melt and quench of 2 cells with the learned potential PET-MAD, 64 runs (168 atoms): 2,048 to 5,435 s each on 4 vCPUs (AMD EPYC, Intel Xeon).", "r²SCAN relaxation, 128 runs (168 atoms): 111 to 1,016 s each on 16 vCPUs (AMD EPYC, Intel Xeon).", "HSE06 single point, 4 runs (168 atoms): 385 to 671 s each on 16 vCPUs (AMD EPYC, Intel Xeon)."]}